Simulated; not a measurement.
{"formula": "La2Ir4InAs3", "space_group": "P-4m2", "property": "relaxed structure and formation energy", "method": {"name": "r²SCAN", "program": "our DFT code", "known_error": "On compounds other than oxides and halides in our tests, it missed measured formation enthalpies by 0.06 eV per atom and volumes by 1.6% on average. Its competing phases and elements may have used any of our builds. Put on one zero, their energies agreed within 0.13 meV per atom in nine of ten, but about one magnetic run in fifty ended in another state."}, "notes": ["A learned potential took the relaxation's first steps, and DFT finished it. No distortion of lower symmetry was looked for, except any that an order of spins or orbitals brings, so the crystal may be unstable against one.", "The values with spin–orbit coupling rest on a further run, with no atom moved. All the others leave it out. In our tests on six compounds, our DFT code and VASP differed by 0.01 eV per atom on average in the coupling's effect on the formation energy.", "The hull is built from a list of measured and predicted phases of these elements, in the same method. Most of those were relaxed by a learned potential and then loosely by DFT, which in a few left the potential's cell as it was.", "In our tests the cohesive energies of 22 transition metals missed by 0.4 eV per atom on average, and a compound carries its elements' errors in proportion.", "The states at the Fermi level are averaged over about 0.1 eV.", "A label such as Ir1 counts that element's sites, in the structure's order.", "Our list of phases has no other structure of this formula, so none was compared."], "structure": {"cell": {"a": 4.186, "c": 11.022}, "sites": [["La", "2g", 0, 0.5, 0.2432], ["Ir", "1a", 0, 0, 0], ["Ir", "1b", 0.5, 0.5, 0], ["Ir", "2g", 0, 0.5, 0.6549], ["In", "1c", 0.5, 0.5, 0.5], ["As", "1d", 0, 0, 0.5], ["As", "2g", 0, 0.5, 0.872]], "relaxed_in": "r²SCAN", "before_relaxation": {"source": "a calculated one from the Alexandria database", "space_group": "P-4m2", "cell": {"a": 4.205, "c": 11.113}, "sites": [["La", "2g", 0, 0.5, 0.2426], ["Ir", "1a", 0, 0, 0], ["Ir", "1b", 0.5, 0.5, 0], ["Ir", "2g", 0, 0.5, 0.6549], ["In", "1c", 0.5, 0.5, 0.5], ["As", "1d", 0, 0, 0.5], ["As", "2g", 0, 0.5, 0.8716]]}}, "values": {"formation_energy_eV_per_atom": -0.783, "energy_above_hull_meV_per_atom": 78, "cohesive_energy_eV_per_atom": 5.52, "band_gap_eV": 0.0, "states_at_fermi_level_per_eV_per_atom": 0.49, "unenhanced_sommerfeld_coefficient_mJ_per_K2_per_mol_of_atoms": 1.16, "density_g_per_cm3": 11.92, "volume_Å3_per_atom": 19.31, "magnetic_order": "none", "formation_energy_with_spin_orbit_eV_per_atom": -0.768, "band_gap_with_spin_orbit_eV": 0.0, "states_at_fermi_level_with_spin_orbit_per_eV_per_atom": 0.46, "dimensions_of_bonding": 3, "is_polar": false, "nearest_neighbours_Å": {"Ir–As": 2.39, "Ir–In": 2.7, "La–Ir": 3.17}, "neighbours": {"La": "8 Ir (4 at 3.17 and 4 at 3.40 Å), 6 As (4 at 3.22 and 2 at 3.52 Å) and 2 In at 3.52 Å [LaAs₆ trigonal prism; 1 more As at 4.09 Å]", "Ir1 and Ir2": "4 As at 2.52 Å, 4 Ir at 2.96 Å and 4 La at 3.40 Å [IrAs₄ tetrahedron]", "Ir3": "3 As (1 at 2.39 and 2 at 2.70 Å), 2 In at 2.70 Å and 4 La at 3.17 Å", "In": "4 Ir at 2.70 Å, 4 As at 2.96 Å and 4 La at 3.52 Å", "As1": "4 Ir at 2.70 Å, 4 In at 2.96 Å and 4 La at 3.52 Å [distorted AsIr₄In₄La₄ cuboctahedron]", "As2": "5 Ir (1 at 2.39 and 4 at 2.52 Å) and 4 La at 3.22 Å"}, "lowest_mixture_of_other_formulas": [{"formula": "LaAs", "space_group": "Fm-3m", "share_of_atoms": 0.4, "formation_energy_eV_per_atom": -1.838, "structure_is_from": "the Materials Project"}, {"formula": "Ir", "share_of_atoms": 0.3}, {"formula": "IrAs2", "space_group": "P2_1/c", "share_of_atoms": 0.15, "formation_energy_eV_per_atom": -0.555, "structure_is_from": "the Materials Project"}, {"formula": "IrIn2", "space_group": "Fm-3m", "share_of_atoms": 0.15, "formation_energy_eV_per_atom": -0.282, "structure_is_from": "Alexandria"}], "energy_above_that_mixture_meV_per_atom": 78}, "notes_on_the_results": {"notes": ["Through its 6 As, La shares faces with 2 La, edges with 2 La, 9 Ir and 2 In, and corners with 8 La (La–As–La 130 to 134°), 10 Ir and 4 In. Through their 4 As, Ir1 and Ir2 each share edges with 4 La and 4 Ir, and corners with 8 La and 8 Ir (Ir–As–Ir 112 to 124°). Through its 3 As, Ir3 shares edges with 5 La and 2 In, and corners with 2 La, 10 Ir (Ir–As–Ir 102 to 124°) and 4 In. Through its 4 As, In shares edges with 4 La, 4 Ir and 4 In, and corners with 8 La, 8 Ir and 4 In (In–As–In 180°).", "The formation energy is relative to double hcp La, fcc Ir, tetragonal In and black As (not its usual form).", "No lower state came from starting with parallel or opposed spins."]}, "run_times": {"relaxation_and_ground_state": ["The learned potential PET-MAD, first guess at the structure, which DFT may not use (10 atoms): 12 s on 4 vCPUs (Intel Xeon).", "Our DFT code, r²SCAN single point, 9 runs (10 atoms): from 12 s (196 k-points, light settings) to 32 s (196 k-points, spin-polarised, light settings) on 4 vCPUs (AMD EPYC), summing to 3.2 min.", "Our DFT code, r²SCAN single point, 3 runs (20 atoms, spin-polarised, light settings): from 16 s (98 k-points) to 35 s (108 k-points) on 16 vCPUs, summing to 73 s.", "Our DFT code, r²SCAN relaxation (10 atoms, 196 k-points, 7 steps): 35 s on 4 vCPUs (AMD EPYC).", "Our DFT code, r²SCAN single point with band energies (10 atoms, 256 k-points, bands at 115 k-points): 13 s on 16 vCPUs (AMD EPYC).", "Our DFT code, r²SCAN single point with density of states (10 atoms, 147 k-points, 1,176-point k-mesh for the density of states): 13 s on 16 vCPUs (AMD EPYC).", "Our DFT code, r²SCAN+SOC single point with density of states (10 atoms, 147 k-points, 1,176-point k-mesh for the density of states): 35 s on 16 vCPUs (AMD EPYC).", "Together these used 52 vCPU-minutes."]}}